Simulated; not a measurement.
{"material": "amorphous Ca₀.₉Hf₀.₁O₁.₁ on monolayer WS₂", "family": "amorphous insulators on monolayer channels", "design": {"channel": "WS2", "host": "Ca", "guest": "Hf", "share": 0.1, "nitrogen": 0}, "what": "one periodic stack of amorphous Ca₀.₉Hf₀.₁O₁.₁ and monolayer WS₂, with two interfaces", "formula": "Ca52Hf6W12H8O68S24", "method": "A stack is periodic, with one perfect trigonal prismatic sheet of 12 formula units between the two faces of a film of the insulator. The film was melted and quenched alone by the learned potential PET-MAD, with every mass set to 25 u, and four hydrogens on each face, which extra anions balance (two H₂O in an oxide). Restraints kept it within 21 Å, the anions apart, and each hydrogen on an anion near its face. That potential, with D3's dispersion, laid the sheet on the film and set the stack's height. Then r²SCAN+rVV10 relaxed its atoms for up to about eight steps at Γ, and r²SCAN at one other k-point lined up the sheet and the film's middle by the potentials at their atoms. The insulator's edges are medians over 6 cells of the glass alone, which PET-MAD quenched and r²SCAN relaxed. They are from PBE0 with 1/ε∞ of exact exchange, in one snapshot of PET-MAD's zero-point and 300 K vibrations. The sheet is cut from the 2H crystal, as r²SCAN+rVV10 relaxes that. Its edges are the free sheet's in HSE06, each moved as spin–orbit coupling moves r²SCAN's. The code is our DFT code, but for the crystal, the spin–orbit shifts and the glass's ε∞, which are VASP's.", "check_against_measurements": {"summary": "This method failed its check, against 20 barriers for holes by photoemission on MoS₂ and WS₂ of one or more layers. A change of insulator was 1.31 eV off (root mean square), where 0.5 was allowed and predicting no change gives 1.28. The values were 1.0 eV off, and the worst, one each of TiO₂ and ZnO, 2.5 eV. Three changes of channel on silica were 0.95 eV off, against 0.57. Six conduction edges by internal photoemission were from 0.4 eV too low to 1.4 eV too high. These figures are from before hydrogen was tethered to the anions in the melt. The channel's gap, which the barrier for electrons subtracts, is unchecked, as are the density, the permittivity and the bonds.", "properties": {}}, "caveats": ["The barriers rest on the dipoles of the film's faces, which the potential and the assumed amount of hydrogen set, and the standard errors leave that out. The potential feels no long-range field, and nothing keeps a film unpolarised. So a stack's barriers are for the film's middle, between faces whose own can differ by 2 eV. An insulator that is grown on a sheet may meet it quite differently, and its screening of the sheet's gap isn't included.", "A stack has a gap if r²SCAN gives it over 0.3 eV at its one k-point. The others are averaged in, and the mean is unsound if they are the majority.", "By our own rule, a cell is partly crystallised if its cations' strongest Bragg peak is over half a perfect crystal's. Glassy ones have 0.15 to 0.4 of it, and some lie between.", "The hybrid's gaps of these glasses can miss those of real films by about 2 eV either way. Silica's is 9.9 eV against a measured 8.9 (Afanas'ev and Stesmans, 2000).", "The quick quench leaves defects in some films, such as molecules of water, or silicon with under four anions."], "caution": "Some of these results are doubtful; see the notes after them.", "this_stack": {"electron_barrier_ev": 3.662, "hole_barrier_ev": -0.837, "r2scan_gap_at_one_k_point_ev": 0.087}, "mean_of_all_stacks": {"electron_barrier_ev": 2.823, "hole_barrier_ev": 0.002, "percent_with_a_gap": 93.75}, "partly_crystallised": false, "strongest_bragg_peak_of_the_cations": 0.21, "closest_pair_across_without_hydrogen": {"atoms": "S–O", "angstrom": 2.76}, "hydrogens_on_no_anion": 0, "oxygens_with_two_or_more_hydrogens": 0, "quench_ps": 14.7, "structure_from_learned_potential": {"lattice_angstrom": [[10.97, 0.0, 0.0], [-5.485, 9.5, 0.0], [0.0, 0.0, 25.556]], "sites_fractional": [["W", 0.1467, 0.6574, 0.0649], ["S", 0.8153, 0.3258, 0.0035], ["S", 0.8105, 0.3208, 0.1261], ["W", 0.3128, 0.9905, 0.0634], ["S", 0.9779, 0.6571, 0.0056], ["S", 0.9799, 0.6588, 0.125], ["W", 0.1473, 0.1579, 0.0643], ["S", 0.8137, 0.8236, 0.0025], ["S", 0.8126, 0.8257, 0.1255], ["W", 0.3145, 0.4907, 0.0646], ["S", 0.9817, 0.1589, 0.0027], ["S", 0.9793, 0.1561, 0.1257], ["W", 0.4796, 0.8238, 0.0632], ["S", 0.1463, 0.4903, 0.005], ["S", 0.1473, 0.4907, 0.1262], ["W", 0.4808, 0.3271, 0.0644], ["S", 0.1467, 0.9908, 0.0024], ["S", 0.1491, 0.9922, 0.1252], ["W", 0.6473, 0.6581, 0.0643], ["S", 0.3142, 0.3247, 0.0035], ["S", 0.314, 0.3245, 0.1259], ["W", 0.8146, 0.991, 0.0633], ["S", 0.4799, 0.6566, 0.0028], ["S", 0.4802, 0.6596, 0.1247], ["W", 0.6478, 0.1582, 0.0633], ["S", 0.311, 0.8218, 0.0029], ["S", 0.3136, 0.8243, 0.1244], ["W", 0.8112, 0.4888, 0.0654], ["S", 0.4806, 0.1603, 0.0032], ["S", 0.4804, 0.1597, 0.1234], ["W", 0.9798, 0.8265, 0.0646], ["S", 0.6479, 0.4918, 0.0032], ["S", 0.6462, 0.4919, 0.1266], ["W", 0.9789, 0.3227, 0.0651], ["S", 0.6466, 0.9907, 0.0017], ["S", 0.6476, 0.9906, 0.1235], ["O", 0.9238, 0.4345, 0.2564], ["Ca", 0.9628, 0.6511, 0.2397], ["Ca", 0.0385, 0.8988, 0.3224], ["Ca", 0.153, 0.4821, 0.2635], ["O", 0.6169, 0.711, 0.8625], ["Ca", 0.4992, 0.8511, 0.2653], ["O", 0.7502, 0.3554, 0.5287], ["Ca", 0.8676, 0.4859, 0.8353], ["Ca", 0.4727, 0.9794, 0.4906], ["O", 0.5243, 0.4403, 0.3579], ["Hf", 0.0185, 0.6929, 0.4451], ["Ca", 0.9263, 0.4519, 0.346], ["O", 0.1515, 0.4406, 0.5248], ["Ca", 0.9825, 0.1156, 0.6687], ["Ca", 0.6978, 0.0352, 0.3586], ["Ca", 0.69, 0.2099, 0.2551], ["Ca", 0.7258, 0.2835, 0.4459], ["Ca", 0.4991, 0.1961, 0.3557], ["Ca", 0.7812, 0.1784, 0.8166], ["O", 0.8375, 0.5274, 0.6925], ["O", 0.9935, 0.3646, 0.8329], ["O", 0.9437, 0.0379, 0.3458], ["Ca", 0.0676, 0.7032, 0.6957], ["Ca", 0.1186, 0.8825, 0.5595], ["O", 0.5802, 0.0968, 0.6948], ["O", 0.2831, 0.3853, 0.8886], ["O", 0.285, 0.1088, 0.5719], ["O", 0.1285, 0.6992, 0.6094], ["O", 0.3176, 0.1137, 0.7172], ["O", 0.9936, 0.8312, 0.4044], ["Ca", 0.7761, 0.7494, 0.6803], ["Ca", 0.5424, 0.8751, 0.8753], ["Ca", 0.9634, 0.1621, 0.2739], ["O", 0.825, 0.6564, 0.8074], ["O", 0.7018, 0.3113, 0.7696], ["O", 0.4174, 0.9989, 0.8939], ["Ca", 0.4344, 0.3756, 0.4401], ["O", 0.5037, 0.4338, 0.5247], ["Ca", 0.8173, 0.8837, 0.5552], ["Ca", 0.4297, 0.5833, 0.3427], ["Ca", 0.113, 0.1747, 0.8498], ["O", 0.9407, 0.111, 0.5813], ["Ca", 0.3378, 0.3223, 0.7358], ["O", 0.1072, 0.6045, 0.4052], ["O", 0.4721, 0.9789, 0.3293], ["O", 0.0476, 0.6422, 0.8899], ["O", 0.6321, 0.7876, 0.3563], ["O", 0.3845, 0.5557, 0.4292], ["O", 0.4576, 0.8123, 0.6998], ["O", 0.7313, 0.2553, 0.3549], ["O", 0.7503, 0.8613, 0.7565], ["O", 0.0218, 0.9718, 0.5059], ["Ca", 0.3902, 0.5528, 0.524], ["O", 0.5176, 0.2535, 0.2671], ["O", 0.3466, 0.676, 0.8587], ["O", 0.3942, 0.5926, 0.6073], ["O", 0.5546, 0.6521, 0.2492], ["Ca", 0.6024, 0.4742, 0.2755], ["Ca", 0.5152, 0.2413, 0.5448], ["O", 0.0129, 0.9357, 0.8338], ["Ca", 0.468, 0.0984, 0.7731], ["O", 0.7319, 0.752, 0.4689], ["O", 0.4826, 0.0063, 0.2162], ["Ca", 0.4145, 0.0928, 0.6418], ["O", 0.7354, 0.0289, 0.2674], ["O", 0.9762, 0.6546, 0.5197], ["Ca", 0.6688, 0.496, 0.7557], ["O", 0.4433, 0.7764, 0.5183], ["Ca", 0.3275, 0.0369, 0.2632], ["O", 0.8203, 0.6654, 0.2984], ["O", 0.4795, 0.1845, 0.4508], ["Ca", 0.9016, 0.9707, 0.4349], ["Hf", 0.138, 0.9986, 0.758], ["Hf", 0.6523, 0.9633, 0.7189], ["Ca", 0.7379, 0.651, 0.3838], ["O", 0.8378, 0.1726, 0.7261], ["Ca", 0.184, 0.8812, 0.8618], ["O", 0.3152, 0.6646, 0.2993], ["Ca", 0.562, 0.7839, 0.4437], ["Hf", 0.7468, 0.3034, 0.6901], ["O", 0.572, 0.9695, 0.7946], ["O", 0.1941, 0.2354, 0.4399], ["O", 0.9928, 0.9748, 0.2425], ["O", 0.8097, 0.0107, 0.8691], ["O", 0.8924, 0.3407, 0.6342], ["O", 0.6923, 0.2933, 0.8801], ["O", 0.5377, 0.0464, 0.5725], ["O", 0.1076, 0.1675, 0.7642], ["O", 0.4999, 0.4097, 0.8174], ["O", 0.6054, 0.3168, 0.6376], ["Ca", 0.541, 0.4867, 0.6168], ["O", 0.1998, 0.85, 0.7753], ["Ca", 0.7643, 0.8386, 0.2802], ["Ca", 0.2625, 0.7926, 0.349], ["O", 0.7653, 0.6708, 0.5932], ["O", 0.7206, 0.9153, 0.6497], ["Ca", 0.4976, 0.8342, 0.6079], ["O", 0.8221, 0.5273, 0.4249], ["O", 0.2546, 0.0672, 0.3495], ["O", 0.2874, 0.1096, 0.8283], ["O", 0.1591, 0.5743, 0.7139], ["Ca", 0.1509, 0.4271, 0.4326], ["O", 0.2153, 0.3098, 0.2606], ["O", 0.013, 0.8991, 0.697], ["Ca", 0.7374, 0.5701, 0.509], ["O", 0.6964, 0.0384, 0.4495], ["Ca", 0.0767, 0.3655, 0.7497], ["Ca", 0.3726, 0.5828, 0.6923], ["Ca", 0.1994, 0.6671, 0.5314], ["Ca", 0.219, 0.0381, 0.4423], ["O", 0.2237, 0.8494, 0.475], ["Ca", 0.8736, 0.5265, 0.5984], ["Ca", 0.1503, 0.5012, 0.8907], ["O", 0.1496, 0.8061, 0.278], ["O", 0.5503, 0.5419, 0.6994], ["Ca", 0.179, 0.2249, 0.3511], ["Ca", 0.4576, 0.2515, 0.8799], ["Ca", 0.1327, 0.4619, 0.6227], ["Hf", 0.8023, 0.817, 0.8236], ["Ca", 0.3159, 0.7295, 0.7732], ["O", 0.3209, 0.5035, 0.7776], ["Hf", 0.4263, 0.5345, 0.8427], ["Ca", 0.1416, 0.1954, 0.5383], ["O", 0.0787, 0.3617, 0.3411], ["Ca", 0.7841, 0.1871, 0.5692], ["O", 0.188, 0.334, 0.6742], ["H", 0.2633, 0.2918, 0.2328], ["H", 0.473, 0.999, 0.1792], ["H", 0.5122, 0.628, 0.2151], ["H", 0.0118, 0.972, 0.2061], ["H", 0.4191, 0.9971, 0.9314], ["H", 0.0072, 0.6453, 0.923], ["H", 0.8353, 0.0178, 0.9054], ["H", 0.7139, 0.276, 0.9148]]}, "structure_after_r2scan": {"lattice_angstrom": [[10.97, 0.0, 0.0], [-5.485, 9.5, 0.0], [0.0, 0.0, 25.556]], "sites_fractional": [["W", 0.1093, 0.6428, 0.0643], ["S", 0.7772, 0.3098, 0.0041], ["S", 0.7732, 0.3062, 0.1263], ["W", 0.2757, 0.9739, 0.0632], ["S", 0.9398, 0.641, 0.0044], ["S", 0.9419, 0.6427, 0.1253], ["W", 0.1102, 0.1437, 0.0643], ["S", 0.776, 0.8089, 0.0023], ["S", 0.7754, 0.8101, 0.1257], ["W", 0.2763, 0.4751, 0.0644], ["S", 0.9438, 0.1434, 0.0028], ["S", 0.942, 0.1403, 0.1261], ["W", 0.4418, 0.8094, 0.0633], ["S", 0.1077, 0.474, 0.0042], ["S", 0.1096, 0.4757, 0.1261], ["W", 0.4421, 0.3126, 0.0639], ["S", 0.1086, 0.9758, 0.0023], ["S", 0.1114, 0.976, 0.1246], ["W", 0.6097, 0.6428, 0.0641], ["S", 0.2752, 0.3096, 0.0027], ["S", 0.2761, 0.3095, 0.1261], ["W", 0.7762, 0.9758, 0.0635], ["S", 0.4425, 0.6414, 0.0024], ["S", 0.4427, 0.644, 0.1251], ["W", 0.609, 0.1411, 0.0636], ["S", 0.2737, 0.8064, 0.0019], ["S", 0.2758, 0.8085, 0.1249], ["W", 0.7731, 0.4742, 0.0651], ["S", 0.4427, 0.1457, 0.003], ["S", 0.4413, 0.1444, 0.123], ["W", 0.9417, 0.8098, 0.0642], ["S", 0.6098, 0.4768, 0.0024], ["S", 0.6078, 0.4767, 0.1263], ["W", 0.9416, 0.3069, 0.0653], ["S", 0.6097, 0.9753, 0.0017], ["S", 0.6094, 0.9744, 0.1246], ["O", 0.9342, 0.4437, 0.2563], ["Ca", 0.9743, 0.6611, 0.2415], ["Ca", 0.0464, 0.9025, 0.3253], ["Ca", 0.161, 0.486, 0.2661], ["O", 0.6262, 0.716, 0.8634], ["Ca", 0.5058, 0.8631, 0.2588], ["O", 0.7624, 0.3573, 0.5285], ["Ca", 0.8804, 0.4896, 0.8334], ["Ca", 0.4818, 0.9822, 0.4907], ["O", 0.5314, 0.4388, 0.3566], ["Hf", 0.0322, 0.698, 0.4453], ["Ca", 0.9381, 0.4615, 0.3485], ["O", 0.167, 0.4456, 0.5253], ["Ca", 0.9928, 0.1182, 0.6694], ["Ca", 0.706, 0.0359, 0.3577], ["Ca", 0.7205, 0.2325, 0.2627], ["Ca", 0.7371, 0.2841, 0.4461], ["Ca", 0.5089, 0.2017, 0.3563], ["Ca", 0.7922, 0.1817, 0.8153], ["O", 0.8478, 0.5315, 0.6939], ["O", 0.0056, 0.3691, 0.8325], ["O", 0.9494, 0.0412, 0.3454], ["Ca", 0.0787, 0.7075, 0.6955], ["Ca", 0.1257, 0.8852, 0.5614], ["O", 0.5924, 0.1005, 0.6934], ["O", 0.293, 0.3922, 0.8912], ["O", 0.2959, 0.1118, 0.5704], ["O", 0.1417, 0.7026, 0.6098], ["O", 0.3267, 0.1162, 0.7157], ["O", 0.0004, 0.8344, 0.4062], ["Ca", 0.7875, 0.7523, 0.6797], ["Ca", 0.5532, 0.8815, 0.8733], ["Ca", 0.9737, 0.1597, 0.2731], ["O", 0.8335, 0.6595, 0.8104], ["O", 0.7088, 0.3134, 0.77], ["O", 0.4252, 0.0017, 0.8956], ["Ca", 0.4442, 0.3791, 0.4404], ["O", 0.5173, 0.4386, 0.5246], ["Ca", 0.8253, 0.8865, 0.5559], ["Ca", 0.446, 0.5908, 0.3426], ["Ca", 0.1268, 0.1811, 0.8474], ["O", 0.9521, 0.116, 0.5813], ["Ca", 0.3499, 0.326, 0.7358], ["O", 0.1225, 0.6116, 0.4046], ["O", 0.4823, 0.9873, 0.3244], ["O", 0.0558, 0.6464, 0.8921], ["O", 0.6459, 0.7936, 0.3572], ["O", 0.3972, 0.5604, 0.4286], ["O", 0.469, 0.8156, 0.6999], ["O", 0.742, 0.2596, 0.3528], ["O", 0.761, 0.863, 0.7562], ["O", 0.0311, 0.9762, 0.5068], ["Ca", 0.4044, 0.5579, 0.5245], ["O", 0.5313, 0.252, 0.2612], ["O", 0.356, 0.6816, 0.8591], ["O", 0.4051, 0.5955, 0.6078], ["O", 0.5672, 0.6524, 0.2476], ["Ca", 0.6105, 0.4738, 0.275], ["Ca", 0.5266, 0.2454, 0.5441], ["O", 0.0241, 0.9416, 0.834], ["Ca", 0.4782, 0.0995, 0.77], ["O", 0.7421, 0.7558, 0.4701], ["O", 0.4416, 0.9802, 0.2049], ["Ca", 0.4261, 0.0972, 0.6408], ["O", 0.7426, 0.0343, 0.2629], ["O", 0.9886, 0.6573, 0.5198], ["Ca", 0.6794, 0.501, 0.7566], ["O", 0.4546, 0.7803, 0.5185], ["Ca", 0.331, 0.0352, 0.2677], ["O", 0.8273, 0.6683, 0.2987], ["O", 0.4913, 0.1887, 0.4498], ["Ca", 0.9093, 0.9751, 0.4358], ["Hf", 0.1486, 0.0015, 0.7563], ["Hf", 0.6639, 0.9667, 0.7181], ["Ca", 0.7494, 0.6541, 0.3847], ["O", 0.8483, 0.1763, 0.7263], ["Ca", 0.1934, 0.8842, 0.8597], ["O", 0.3355, 0.6719, 0.2957], ["Ca", 0.5733, 0.7877, 0.4444], ["Hf", 0.758, 0.3087, 0.69], ["O", 0.582, 0.9734, 0.7939], ["O", 0.2035, 0.2404, 0.4408], ["O", 0.9984, 0.9705, 0.2428], ["O", 0.8172, 0.0141, 0.8687], ["O", 0.9052, 0.3459, 0.6353], ["O", 0.7075, 0.2987, 0.8801], ["O", 0.5469, 0.0498, 0.5725], ["O", 0.1172, 0.1699, 0.7622], ["O", 0.5096, 0.415, 0.8184], ["O", 0.6194, 0.321, 0.6361], ["Ca", 0.5548, 0.4904, 0.6168], ["O", 0.2066, 0.8507, 0.7741], ["Ca", 0.7692, 0.8392, 0.2802], ["Ca", 0.2813, 0.7937, 0.3501], ["O", 0.7792, 0.675, 0.5933], ["O", 0.7316, 0.9197, 0.6487], ["Ca", 0.5052, 0.8376, 0.6083], ["O", 0.8361, 0.5297, 0.4242], ["O", 0.2642, 0.0755, 0.3504], ["O", 0.2998, 0.1129, 0.8261], ["O", 0.171, 0.5783, 0.7135], ["Ca", 0.164, 0.434, 0.4341], ["O", 0.2201, 0.3115, 0.259], ["O", 0.0245, 0.9034, 0.6951], ["Ca", 0.7509, 0.5749, 0.5089], ["O", 0.7022, 0.0398, 0.4478], ["Ca", 0.0873, 0.3694, 0.7488], ["Ca", 0.3858, 0.5865, 0.6928], ["Ca", 0.2116, 0.672, 0.5313], ["Ca", 0.2292, 0.0431, 0.4441], ["O", 0.2351, 0.8531, 0.474], ["Ca", 0.8854, 0.53, 0.5984], ["Ca", 0.1601, 0.5077, 0.8898], ["O", 0.1572, 0.8063, 0.2833], ["O", 0.56, 0.5418, 0.6995], ["Ca", 0.1867, 0.2311, 0.3527], ["Ca", 0.4737, 0.2522, 0.8765], ["Ca", 0.1449, 0.4671, 0.6226], ["Hf", 0.8127, 0.8218, 0.8239], ["Ca", 0.3274, 0.7335, 0.7725], ["O", 0.3302, 0.5056, 0.7787], ["Hf", 0.4363, 0.5388, 0.8436], ["Ca", 0.1535, 0.2022, 0.5385], ["O", 0.0874, 0.3679, 0.3415], ["Ca", 0.7914, 0.1889, 0.572], ["O", 0.2004, 0.3388, 0.6742], ["H", 0.2716, 0.2929, 0.2328], ["H", 0.4968, 0.0807, 0.1985], ["H", 0.4868, 0.6144, 0.2247], ["H", 0.0286, 0.9709, 0.2076], ["H", 0.4297, 0.9952, 0.933], ["H", 0.9956, 0.6536, 0.9178], ["H", 0.8496, 0.0237, 0.9044], ["H", 0.7306, 0.2783, 0.914]]}, "definitions": "The barrier for holes is the channel's valence edge less the insulator's, and that for electrons is the insulator's conduction edge less the channel's. By our own rule, the glass's valence edge passes over one filled level for every 20 anions, which in oxides usually puts it 0.2 to 0.7 eV under the highest, and with nitrogen can put it further. Its conduction edge passes over up to as many empty levels that are spread over fewer than ten atoms.", "notes_on_the_results": {"caveats": ["Half or more of this design's stacks partly crystallised, so its mean barriers aren't those of a wholly amorphous insulator."]}, "run_times": ["r²SCAN and HSE06 on the channel in our DFT code, 2 runs (3 to 12 atoms): 22 to 28 s each on 16 vCPUs (AMD EPYC, Intel Xeon).", "melt, quench and vibrations of the glass with PET-MAD, 6 runs (109 atoms): 2,020 to 2,781 s each on 4 vCPUs (AMD EPYC).", "r²SCAN relaxation of the glass in our DFT code, 6 runs (109 atoms): 121 to 894 s each on 16 vCPUs (AMD EPYC).", "levels of the glass in our DFT code, once with HSE06 and twice with dielectric-dependent PBE0, 6 runs (109 atoms): 330 to 530 s each on 16 vCPUs (AMD EPYC).", "melt and quench of the film with PET-MAD, 16 runs (134 atoms): 1,452 to 2,256 s each on 4 vCPUs (AMD EPYC, Intel Xeon).", "relaxation of the sheet on the film with PET-MAD and D3, 16 runs (170 atoms): 357 to 1,421 s each on 4 vCPUs (AMD EPYC, Intel Xeon).", "r²SCAN+rVV10 relaxation of the stack in our DFT code, 16 runs (170 atoms): 91 to 228 s each on 16 vCPUs (AMD EPYC, Intel Xeon)."]}